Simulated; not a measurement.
{"formula": "VP4", "space_group": "C2/c", "property": "altermagnetism and spin splitting", "method": {"name": "r²SCAN", "program": "dft", "known_error": "Its classing of a given order agreed with a second analysis for all 137 antiferromagnets in our tests, so it is as sure as the calculated order and structure."}, "notes": ["These values belong to the calculated collinear order, which may well not be the real one, and another order would have others.", "The remaining notes are on the crystal's structure and ground state.", "r²SCAN can choose the wrong magnetic order, or give one to a crystal that really has none."], "caution": "The crystal's structure or ground state is in some doubt; see the notes after the results.", "values": {"is_altermagnet": false, "largest_spin_moment_within_a_sphere_μB": 1.62}, "structure": {"cell": {"a": 5.308, "b": 11.088, "c": 6.073, "beta": 112.02}, "sites": [["V", "4e", 0, 0.0677, 0.25], ["P", "8f", 0.2227, 0.4111, 0.3227], ["P", "8f", 0.223, 0.2705, 0.8136]], "relaxed_in": "r²SCAN", "starting_structure": "a measured one from the Crystallography Open Database"}, "ground_state": {"method": "r²SCAN", "program": "dft", "energy_above_hull_meV_per_atom": 0, "magnetic_order": "antiferromagnetic"}, "notes_on_the_results": {"notes": ["In the calculated order, spins are opposed in all of the V–V pairs at 3.39 Å. The real crystal's pattern can be another.", "It isn't an altermagnet, since a translation takes one spin's atoms to the other's, which makes the two spins' bands the same at every k-point. None of the orders that were searched is one.", "The remaining notes are on the crystal's structure and ground state.", "Calculated moments can open a gap as narrow as this crystal's in one that is really a metal, as r²SCAN's do in TaSe₂, though a real gap may also be wider."]}}